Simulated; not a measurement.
{"formula": "Be4B", "space_group": "P4/nmm", "property": "relaxed structure and ground state", "method": {"name": "r²SCAN", "program": "VASP 6.6.1", "in_general": "The crystal is relaxed with density functional theory in VASP, a plane-wave PAW code, using r²SCAN, a meta-GGA functional, with spin. DFT starts from a learned potential's guess (PET-MAD or PET-OMat) where that lies near the starting structure, and from the starting structure too where the guess goes far. A few collinear magnetic orders are tried wherever a moment survives, and the relaxation keeps the starting symmetry unless such an order lowers it. All this is at 0 K, for perfectly ordered crystals, without zero-point energy, spin–orbit coupling, a Hubbard U or long-range dispersion forces. VASP gives the energies, forces and stresses, and our own optimiser moves the atoms and the cell, with the stress corrected for the finite cutoff."}, "values": {"volume_Å3_per_atom": 7.87, "density_g_per_cm3": 1.98, "formation_energy_eV_per_atom": -0.017, "cohesive_energy_eV_per_atom": 4.29, "band_gap_eV": 0.0, "magnetic_order": "none"}, "structure": {"origin_choice": 2, "cell": {"a": 3.348, "c": 7.016}, "sites": [["Be", "2a", 0.75, 0.25, 0], ["Be", "2c", 0.25, 0.25, 0.4808], ["Be", "4f", 0.75, 0.25, 0.3048], ["B", "2c", 0.25, 0.25, 0.169]], "relaxed_in": "r²SCAN", "starting_structure": "a measured one from the Crystallography Open Database", "before_relaxation": {"space_group": "P4/nmm", "origin_choice": 2, "cell": {"a": 3.369, "c": 7.05}, "sites": [["Be", "2a", 0.75, 0.25, 0], ["Be", "2c", 0.25, 0.25, 0.481], ["Be", "4f", 0.75, 0.25, 0.304], ["B", "2c", 0.25, 0.25, 0.169]]}}, "measured": ["Measured at an unlisted temperature: a = 3.369 Å and c = 7.050 Å (Becher and Schäfer, Zeitschrift für anorganische und allgemeine Chemie, 1962; COD 1511458). The relaxed volume is 1.7% smaller. In the measured cell, the relaxed fractional coordinates put every atom within 0.01 Å of its measured place."], "notes_on_the_results": {"notes": ["Relaxed Be₄B: space group P4/nmm, 10 atoms in the primitive cell, 7.87 Å³ per atom, 1.98 g/cm³", "Neighbours: Be1 has 4 B at 2.05 Å and 6 Be (2 at 2.14 and 4 at 2.37 Å) [BeB₄ tetrahedron]. Be2 has 12 Be (4 at 2.08, 4 at 2.25 and 4 at 2.38 Å) and 1 B at 2.19 Å. Be3 has 2 B at 1.93 Å and 9 Be at 2.08 to 2.37 Å. B has 9 Be (4 at 1.93, 4 at 2.05 and 1 at 2.19 Å).", "Formation energy: −0.017 eV per atom, from hcp Be (space group P6_3/mmc) and α-rhombohedral B (space group R-3m).", "Magnetism: no moments survive from a start with parallel spins.", "Band gap (r²SCAN): none, so it is a metal. The density of states at the Fermi level, averaged over about 0.1 eV, is 0.09 per eV per atom."]}, "run_times": {"this_calculation": ["VASP, r²SCAN single point, 2 runs (10 atoms): 24 s (64 k-points, spin-polarised, light settings) and 31 s (576 k-points) on 4 vCPUs (AMD EPYC).", "The learned potential PET-OMat, finite-difference Hessian to precondition DFT's relaxation, 2 runs (10 atoms): 8 to 13 s each on 4 vCPUs.", "VASP, r²SCAN relaxation, 2 runs (10 atoms, 2 steps): 44 s (294 k-points) and 51 s (576 k-points) on 4 vCPUs (AMD EPYC).", "VASP, r²SCAN single point with band energies (10 atoms, 576 k-points, bands at 148 k-points): 64 s on 4 vCPUs (AMD EPYC).", "Together these used 16 vCPU-minutes."]}}